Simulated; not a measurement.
{"formula": "Y2ScInS6", "space_group": "R3", "property": "lattice thermal conductivity", "of": {"temperature_K": 300}, "method": {"name": "the phonons' Boltzmann equation with three-phonon, four-phonon and isotope scattering, and wave-like tunnelling between branches, on forces from r²SCAN", "program": "The DFT code, phono3py 4.13 and FourPhonon 1.3, with our own scripts for the force constants", "known_error": "In our test of r²SCAN near 300 K on 44 crystals that are bonded in three dimensions, it lay typically 13% above single crystals' measured values and 50% above polycrystals', and one in ten was off by a factor of 2."}, "notes": ["Y and Sc are ordered here on sites with like surroundings, over which a real sample may mix them at random. The conductivity is the ordered model's. Scattering by disorder is left out, so the disordered alloy's may be several times lower, above all where it mixes unlike masses.", "The conductivity is a mean over directions, for the perfect lattice as it is at 0 K, whether or not that survives to this temperature.", "The force constants were fitted to the forces in 142 randomly displaced supercells, with Born charges found by perturbation theory with r²SCAN.", "The strongest bonds set the cubic forces' share, which says little of a loosely held atom.", "The carriers' medians are weighted by the heat that each mode carries, and that of the free path needn't be the product of the other two. These medians follow whichever modes still carry the heat, so more scattering can raise them.", "Branches are counted from the lowest at each wavevector.", "The phonons' mesh has 1,089 wavevectors, and a listed mode's share of the heat is that of all its equivalent wavevectors together. The modes nearest Γ also stand for the longer waves that the mesh misses, so their shares, and those of the lowest frequencies, depend on the mesh.", "Tunnelling between branches is in the conductivity, and is left out of the shares of the heat and of the medians.", "An element's sites are numbered in the order in which the structure lists them.", "Wavevectors q are in the reciprocal axes of the conventional cell.", "The remaining notes are on the crystal's structure and ground state.", "The gap in r²SCAN is typically 20 to 30% too narrow, by our tests."], "values": {"conductivity_W_per_m_K": 2.4, "conductivity_by_axis_W_per_m_K": {"a": 2.3, "b": 2.3, "c": 2.6}, "isotopically_pure_conductivity_W_per_m_K": 2.4, "conductivity_in_100_nm_grains_W_per_m_K": 1.6, "conductivity_by_axis_within_one_100_nm_grain_W_per_m_K": {"a": 1.6, "b": 1.6, "c": 1.7}, "frequency_below_which_heat_is_carried_in_100_nm_grains_cm-1": {"50%": 52, "90%": 133}, "percent_of_heat_by_the_lowest_three_branches_in_100_nm_grains": 70, "lattice_thermal_diffusivity_mm2_per_s": 1.5, "isochoric_heat_capacity_MJ_per_m3_K": 1.62, "heat_carriers": {"median_free_path_nm": 43, "median_speed_km_per_s": 2.4, "median_lifetime_ps": 14, "percent_of_heat_capacity_that_carries_half_the_heat": 0.46}, "frequency_below_which_heat_is_carried_cm-1": {"50%": 42, "90%": 113}, "percent_of_heat_by_frequency_cm-1": {"0 to 20": 8, "20 to 40": 41, "40 to 60": 25, "60 to 80": 7, "80 to 100": 5, "100 to 120": 6, "120 to 140": 2, "140 to 160": 1, "160 to 180": 1, "over 180": 4}, "percent_of_heat_by_branch": {"1": 21, "2": 29, "3": 30, "4": 1, "5": 2, "6": 2, "7 to 30": 14}, "modes_that_carry_the_most_heat": [{"branch": 3, "at": "q = (1/11, 0, 0)", "equivalent_wavevectors": 6, "frequency_cm-1": 29, "speed_km_per_s": 5.5, "lifetime_ps": 45, "percent_of_heat": 9.7}, {"branch": 3, "at": "q = (0, 0, 1/3)", "equivalent_wavevectors": 2, "frequency_cm-1": 32, "speed_km_per_s": 5.0, "lifetime_ps": 54, "percent_of_heat": 4.6}, {"branch": 2, "at": "q = (1/11, 0, 0)", "equivalent_wavevectors": 6, "frequency_cm-1": 14, "speed_km_per_s": 2.7, "lifetime_ps": 71, "percent_of_heat": 3.8}, {"branch": 2, "at": "q = (0, 1/11, 1/3)", "equivalent_wavevectors": 6, "frequency_cm-1": 22, "speed_km_per_s": 2.6, "lifetime_ps": 70, "percent_of_heat": 3.6}, {"branch": 3, "at": "q = (1/11, 0, 1/3)", "equivalent_wavevectors": 6, "frequency_cm-1": 43, "speed_km_per_s": 5.1, "lifetime_ps": 18, "percent_of_heat": 3.4}, {"branch": 1, "at": "q = (1/11, 0, 0)", "equivalent_wavevectors": 6, "frequency_cm-1": 13, "speed_km_per_s": 2.4, "lifetime_ps": 61, "percent_of_heat": 2.5}, {"branch": 3, "at": "q = (0, 1/11, 1/3)", "equivalent_wavevectors": 6, "frequency_cm-1": 43, "speed_km_per_s": 5.0, "lifetime_ps": 12, "percent_of_heat": 2.3}, {"branch": 3, "at": "q = (1/11, 1/11, 0)", "equivalent_wavevectors": 6, "frequency_cm-1": 50, "speed_km_per_s": 5.2, "lifetime_ps": 14, "percent_of_heat": 2.2}], "heat_capacity_weighted_anharmonic_linewidth_percent_of_frequency": 2.7, "cubic_forces_at_classical_thermal_displacements_percent_of_harmonic": 19, "four_phonon_percent_of_heat_carrying_phonons_scattering": 6, "tunnelling_percent_of_conductivity": 9}, "structure": {"cell": {"a": 6.731, "c": 17.961}, "sites": [["Y", "3a", 0, 0, 0], ["Y", "3a", 0, 0, 0.4954], ["Sc", "3a", 0, 0, 0.6978], ["In", "3a", 0, 0, 0.2024], ["S", "9b", 0.0415, 0.348, 0.7683], ["S", "9b", 0.0427, 0.684, 0.2684]], "relaxed_in": "r²SCAN", "starting_structure": "a calculated one from the Alexandria database"}, "ground_state": {"method": "r²SCAN", "program": "dft", "energy_above_hull_meV_per_atom": 52, "magnetic_order": "none"}, "notes_on_the_results": {"notes": ["The conductivity would be 6% higher without four-phonon scattering, and unchanged in the relaxation-time approximation.", "Our own correction for the longest sound waves, which phono3py's mesh samples poorly, gives 14% of the conductivity.", "The grains' walls are taken to scatter every phonon. The conductivity in grains includes 0.22 W/(m K) of tunnelling, which was calculated again with the walls' scattering added to the modes' widths. The values by axis within one grain include tunnelling.", "Tunnelling isn't calculated again for the mean values without four-phonon scattering and with one isotope of each element, but is held at 0.22 W/(m K).", "By the fitted force constants, the lowest optical mode at Γ is 83 cm⁻¹, moving the atoms mostly along c, with 44% of its kinetic energy on In, 38% on Y (33% on Y2) and 16% on S (14% on S2); and the lowest mode of the waves that double the cell, at q = (0, 1/2, 1), is 55 cm⁻¹, with 38% of its kinetic energy on In, 31% on Y (16% on Y1 and 15% on Y2) and 28% on S (15% on S1 and 13% on S2). A mode can be low because its atoms are heavy, so these shares needn't show which atom is held most loosely.", "A separate calculation of its harmonic spectrum, by frozen waves, found no imaginary mode at its own wavevectors."]}, "run_times": {"this_property": ["Drawing of randomly displaced supercells: 1 s on 4 vCPUs (AMD EPYC).", "r²SCAN single point, 114 runs: from 5 s (50 atoms, 2×2×2 k-mesh) to 19 s (30 atoms, 32 k-points) on 16 vCPUs (AMD EPYC), summing to 20 min.", "r²SCAN single point, 32 runs (30 atoms): from 17 s (9 k-points) to 25 s (12 k-points) on 4 vCPUs (AMD EPYC), summing to 12 min.", "r²SCAN DFPT permittivity and Born charges with their ground state (10 atoms, 4×4×4 k-mesh, further k-points of its own for the field's response): 7 s on 16 vCPUs (AMD EPYC).", "phono3py and FourPhonon, phonon Boltzmann transport with three-phonon scattering and randomly sampled four-phonon processes, after a fit of force constants to given forces (10 atoms, 1,089 three-phonon q-points): 5.0 min on 16 vCPUs (AMD EPYC).", "Together these used 7.5 vCPU-hours."]}}